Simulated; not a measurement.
{"film": "amorphous InGaZnO₄", "defect": "one added H", "method": "Plane-wave PAW DFT in VASP 6.6.1, with the potentials In_d, Ga_d_GW, Zn, O and H, at 450 eV, in a periodic amorphous cell of about 72 metal atoms, made self-consistent at the one k-point (¼, ¼, ¼). Each run begins with a rough one in PBEsol, which in a charged cell gives a BRMIX warning, as it starts from neutral atoms. Every run is a single point at a structure that r²SCAN relaxed in our DFT code, in a cell that a learned potential had quenched. A defect's structure is a minimum from a search about one site. It needn't be the lowest there, nor its charge the stable one. The cell has one defect for about 100 O, and a uniform background cancels any charge. Its O are matched to the perfect film's by the least movement, which also names any vacant site, and a distance from the defect is from the nearest of that site and its H. r²SCAN and LAK are meta-GGAs, and HSE06 is a screened hybrid. A quadrupole coupling, as NMR sees it, is C_Q = eQV_zz/h, where V_zz is the largest principal value in size of the electric field gradient at the nucleus, with the atoms at rest and no spin. η is that tensor's asymmetry, from 0 to 1, and near 1 the sign of C_Q means little. Q is 2.85783 for ²H, −25.58 for ¹⁷O, 772 for ¹¹⁵In, 107 for ⁷¹Ga and 122 for ⁶⁷Zn, in mb (Pyykkö, Mol. Phys. 116, 1328, 2018), the last good to 8%. The cores are frozen, so their polarisation is left out. The atoms described are any H, any hydroxyl's O, the nearest metal to any H on metal and, where electrons are trapped, the nearby metal or pair of metals whose spheres gain most s electrons in r²SCAN. Beside an H, those must also match the metals that hold the electrons in our DFT code. If that leaves no O or no metal, the most changed one is added, which is that within 4 Å whose 1s level the defect moves most, up or down. In, Ga and Zn count as bonded to O within 2.65, 2.35 and 2.5 Å, and to H within 2.45, 2.2 and 2.25, and H to O within 1.3.", "film's_making": "The film is modelled by 8 cubic, periodic and stoichiometric cells of 168 atoms, with no surface and no hydrogen of their own. A learned potential cooled each from a melt, at 10 K/ps from 1,900 to 700 K, at no pressure. r²SCAN relaxed the cells to zero pressure, though a cube keeps a shear stress of about 1 GPa, and aged them: it put a vacancy (neutral, and +2) or a proton at each O, or a hydride beside each metal atom, relaxed, undid that and relaxed again, and kept any form that was over 0.04 eV lower with no O–O or metal–metal bond. A wider search can still find lower ones. A sputtered or ALD film isn't made so, and its structure may differ.", "known_errors": "Against PySCF's r²SCAN with all electrons in 11 small molecules, the gradients at In, Ga and Zn were on average 10 to 12% too small with the usual potentials, and 2 to 4% with semicore ones, which free the next s and p shells. With either they were about 4% too small at O, and 3% too large at H. In four cells of amorphous InGaZnO₄, semicore potentials raised In's by 10%, Ga's by 9% and Zn's by 4%. No value here is corrected for that. In five defects' cells with the usual potentials, a cutoff of 600 eV or four k-points moved an element's in r²SCAN by under 1% on average. No larger cell was tried, and no second code has repeated a film.", "lab_check": "Against seven measured couplings of Zn, Ga and O in crystalline oxides and hydroxides, r²SCAN's median miss was 20%, which misses our bar of 15%, LAK's 20% and HSE06's 18%. r²SCAN's were 20 to 26% too small at three Ga, 43% at the one Zn, and up to 17% too large at three O. With semicore potentials, which we tried afterwards, its median miss was 18%. We found none at In or H, or in a film.", "series": "Quadrupole couplings: added H atoms in amorphous InGaZnO₄", "cell": {"name": "cell 2, site 83", "atoms_with_no_defect": "In24 Ga24 Zn24 O96", "side_Å": 12.93, "film's_density_g/cm³": 5.84}, "charge": "+1", "hydrogen_is": "a hydroxyl", "atoms_within_4_Å_of_the_defect_or_described_below,_by_their_numbers_in_this_cell,_xyz_in_Å": "H 168: 0.00 0.00 0.00; O 130: -0.12 0.98 -0.02; O 104: 0.56 -1.64 0.51; Zn 50: -0.85 1.71 -1.65; In 12: 0.65 1.74 1.76; O 78: 0.17 -1.63 -2.14; O 83: -2.39 -0.56 1.17; Ga 28: 1.84 -1.44 1.82; In 2: -1.21 -2.32 1.42; O 149: 2.13 0.32 2.20; In 5: 1.89 -2.29 -1.21; O 111: -2.58 0.94 -2.00; O 105: -0.76 0.86 3.28; Zn 63: -3.51 0.70 0.01; Ga 42: -2.46 0.53 2.61; O 126: 0.57 2.42 -2.69; O 125: 0.08 -1.88 3.22; O 115: 3.26 -1.82 0.33; Zn 64: 0.83 -0.70 -3.64; In 23: -1.10 -3.20 -1.85; O 154: 1.66 3.41 0.76", "about_this_form": ["The film doesn't go back once this defect is undone, so its changes include a lasting rearrangement."], "nuclei": [{"nucleus": "²H of atom 168", "is": "a hydroxyl's H", "neighbours_(and_how_many_O_each_metal_has)": "nearest O at 0.986 and 1.80 Å; its O has Zn at 1.93 Å (4 O), In at 2.08 Å (6 O)", "C_Q_MHz": {"r²SCAN": 0.23, "LAK": 0.229, "HSE06": 0.231}, "η": {"r²SCAN": 0.09, "LAK": 0.09, "HSE06": 0.09}}, {"nucleus": "¹⁷O of atom 130", "is": "a hydroxyl's O", "neighbours_(and_how_many_O_each_metal_has)": "Zn at 1.93 Å (4 O), In at 2.08 Å (6 O); H at 0.986 Å", "from_the_defect_Å": 0.99, "in_the_perfect_film": "Zn at 1.87 Å (4 O), In at 2.07 Å (6 O), In at 2.18 Å (5 O), In at 2.60 Å (6 O)", "moved_from_there_Å": 0.72, "in_the_perfect_film_in_r²SCAN": {"C_Q_MHz": 1.29, "η": 0.97}, "C_Q_MHz": {"r²SCAN": 6.82, "LAK": 6.51, "HSE06": 7.02}, "η": {"r²SCAN": 0.53, "LAK": 0.64, "HSE06": 0.5}}, {"nucleus": "¹¹⁵In of atom 5", "is": "the most changed metal within 4 Å", "neighbours": "O at 2.07, 2.11, 2.25, 2.26, 2.27 and 2.29 Å; nearest metal Zn at 3.09 Å", "from_the_defect_Å": 3.21, "in_the_perfect_film": "O at 2.12, 2.18, 2.18, 2.20, 2.27 and 2.30 Å; nearest metal Zn at 3.08 Å", "moved_from_there_Å": 0.12, "in_the_perfect_film_in_r²SCAN": {"C_Q_MHz": 114, "η": 0.64}, "C_Q_MHz": {"r²SCAN": -236, "LAK": -234, "HSE06": -249}, "η": {"r²SCAN": 0.67, "LAK": 0.66, "HSE06": 0.67}}], "other_atoms_within_4_Å": {"columns": "the atom (and its neighbours), its distance from the defect in Å, C_Q in MHz in the perfect film in r²SCAN, the same here in r²SCAN, LAK and HSE06, and η here in r²SCAN", "rows": ["O 104 (In2Ga, was In2GaZn) 1.80 -3.06 3.66 3.43 3.86 0.91", "Zn 50 (4 O) 2.53 -31.4 26.6 27.0 27.0 0.59", "In 12 (6 O) 2.56 -150 132 130 142 0.49", "O 78 (In2Zn, was In2Zn2) 2.70 2.96 4.12 3.79 4.39 0.60", "O 83 (InGaZn, was InGaZn2) 2.72 4.81 5.86 5.47 6.07 0.38", "Ga 28 (5 O, was 4 O) 2.96 28.2 29.3 29.8 30.4 0.17", "In 2 (6 O) 2.97 73 -161 -159 -169 0.70", "O 149 (In2Ga) 3.08 4.58 4.50 4.20 4.70 0.85", "O 111 (Ga2Zn2, was Ga2Zn) 3.40 4.42 -2.45 -2.32 -2.56 0.99", "O 105 (InGa2Zn) 3.48 3.63 2.89 2.75 3.03 0.87", "Zn 63 (5 O) 3.58 -17.8 21.8 22.3 22.3 0.59", "Ga 42 (4 O) 3.63 20.7 -20.7 -20.6 -21.8 0.75", "O 126 (InGaZn) 3.66 3.93 3.68 3.30 3.91 0.74", "O 125 (InGa3, was InGa2) 3.73 3.22 2.75 2.68 2.82 0.64", "O 115 (InGaZn2) 3.75 -2.08 -2.38 -2.29 -2.40 0.57", "Zn 64 (5 O, was 6 O) 3.80 3.0 20.5 21.0 20.6 0.86", "In 23 (5 O) 3.85 -164 193 191 203 0.93", "O 154 (In2GaZn) 3.87 -2.27 -3.06 -2.91 -3.17 0.56"]}, "run_times": ["r²SCAN ground state, with core levels and field gradients, in VASP, 2 runs (168 to 169 atoms): 908 to 1,333 s each on 16 vCPUs (AMD EPYC).", "LAK ground state, with core levels and field gradients, in VASP (169 atoms): 942 s on 16 vCPUs (AMD EPYC).", "HSE06 ground state, with core levels and field gradients, in VASP (169 atoms): 3,534 s on 16 vCPUs (AMD EPYC)."]}